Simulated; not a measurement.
{"material": "amorphous SiO₂/largely crystalline HfO₂ with an oxide layer of 75% Ga and 25% Ge", "family": "dipole layers between amorphous silica and largely crystalline hafnia", "design": {"dopant": "Ge", "codopant": "Ga", "share": 75}, "added_cations_1e14_per_cm2": {"Ga": 5.44, "Ge": 1.81}, "method": "Learned potentials made this structure. NEP89 quenched the two films, and PET-MAD relaxed them, and then, with every mass set to 25 u, melted the middle of the stack at 5000 K, held it at 3200 K for 4.5 ps, cooled it to 1400 K in 9 ps and then to 100 K, and relaxed it. r²SCAN at 500 eV (PAW, Γ point, dipole correction) then relaxed it for up to 12 steps, towards 0.12 eV/Å. Atoms tagged 0 stayed where the potentials put them, and those tagged 2 moved as one body. The undoped stacks' and crystalline oxides' values were calculated beforehand in the DFT code, with the same PAW files. A threshold shift is the vacuum step of a blank, which is the same stack with a layer of HfO₂, less this stack's.", "check_against_measurements": "This method missed its check: for six elements, differences between mean shifts were 0.32 V off, where 0.25 was allowed and predicting no change gives 0.44. That supports a large change's direction, and not its size. The other quantities are unchecked. No measured shift was compared for Ga. No measured shift was compared for Ge.", "limits": "There is no silicon channel, gate metal or fixed charge, and the layer was put at the interface by hand. The potentials have no explicit long-range electrostatics. PET-MAD's energies favour large dipoles more than r²SCAN's do, so it probably exaggerates differences between layers. The slab's free faces can set its gap. The melt's height is fixed by an assumed volume for each oxide, which the added thickness mostly repeats.", "note": "This is one small glass. Its step scatters from glass to glass by 0.6 to 1.2 V, depending on the layer, so only the mean of many is a prediction. A state's shares are as the DFT code divides it among the atoms, and another division would give other shares.", "zero_of_the_shifts": "The blank only adds HfO₂ to HfO₂, which should shift nothing, yet its vacuum step lies 0.26 ± 0.05 V from that of the stack with no layer, for an unknown cause. So the zero of these shifts is unsure by about that much, and those from the blank were mostly more negative than the measured ones.", "threshold_shift_of_all_cells_V": {"mean": 0.175, "standard_error": 0.072, "cells": 128, "mean_from_the_stack_with_no_layer": 0.44}, "r2SCAN": {"vacuum_step_hafnia_less_silica_eV": -0.865, "slab_gap_eV": 3.778, "highest_filled_state_shares": {"Si": 0.01, "O": 0.95, "Hf": 0.01, "Ga": 0.02, "Ge": 0.0}, "lowest_empty_state_shares": {"Si": 0.07, "O": 0.54, "Hf": 0.1, "Ga": 0.19, "Ge": 0.09}, "threshold_shift_V": -0.376, "largest_force_left_eV_per_angstrom": 0.096, "dopants": {"Ga": {"effective_coordination_number": 3.9, "oxygen_bond_angstrom": 1.872, "share_of_its_oxygens_on_Si": 0.5, "share_of_its_oxygens_on_Hf": 0.44}, "Ge": {"effective_coordination_number": 3.98, "oxygen_bond_angstrom": 1.772, "share_of_its_oxygens_on_Si": 0.5, "share_of_its_oxygens_on_Hf": 0.38}}, "Si_O_Si_bridges": 41, "oxygens_on_one_Si": 14, "O_O_bonds": 0}, "structure_from_the_learned_potentials": {"cell_angstrom": [10.5, 10.5, 29.0], "elements": "Si Si O O O O Si Si O Si Si Si O O Si O O O O O Si Si Si O Si Si O O Si Si O Si O O O O O Si Si O O O O O O O O O O O Si O Si O O O Si O O O Si O O O O O O O O Si Si O O O O O Hf Hf Hf O O O Hf O O O O O Hf O Hf O Hf O O O O Hf O O Hf O Hf Hf Hf O O Hf Hf O Hf O O O O O Hf O O O O O Hf Hf Hf O Hf O Hf O O O O O O Hf O O O O O Hf O Hf Ga Ga O O Ga Ge O O O O O Ge O O O O Ga Ga O Ga O", "tags": "111011101000100000101010100111110001000011100110010010100101111001100101112111111212122221212121122212221112112222121112212121122211112222221121111111111111111111111", "positions_angstrom": [[1.274, 9.008, 12.366], [8.258, 0.966, 9.355], [2.013, 5.792, 9.724], [2.651, 1.291, 7.352], [1.254, 4.518, 17.679], [8.798, 3.997, 14.834], [3.875, 2.27, 14.676], [8.625, 1.405, 6.242], [8.184, 8.24, 12.674], [2.862, 2.906, 7.282], [1.826, 6.92, 8.635], [10.411, 3.842, 6.193], [3.98, 7.802, 10.374], [6.499, 3.457, 7.516], [7.624, 4.631, 7.56], [4.256, 3.054, 6.361], [7.015, 5.874, 6.736], [8.949, 10.359, 5.82], [6.173, 9.838, 11.821], [7.37, 8.236, 5.694], [9.915, 0.804, 11.791], [3.783, 0.12, 7.389], [2.916, 4.504, 10.072], [3.461, 9.398, 6.358], [6.838, 8.37, 11.766], [7.291, 8.768, 8.9], [8.755, 1.414, 7.886], [0.346, 7.706, 12.065], [8.608, 5.605, 15.003], [8.284, 4.712, 10.693], [9.262, 0.205, 10.412], [4.313, 6.723, 11.552], [2.096, 7.242, 5.489], [6.136, 8.044, 8.01], [7.091, 1.838, 5.756], [3.259, 6.717, 12.736], [9.135, 4.276, 7.105], [0.604, 6.722, 5.976], [6.324, 7.329, 6.547], [3.176, 3.6, 8.741], [2.102, 8.925, 13.773], [9.23, 6.245, 16.429], [7.434, 2.0, 10.236], [7.843, 4.937, 9.124], [9.776, 2.42, 5.611], [7.398, 8.032, 10.28], [1.61, 8.39, 9.247], [1.421, 3.504, 6.776], [3.222, 7.095, 7.812], [9.684, 3.822, 10.709], [3.409, 7.758, 6.334], [8.639, 8.682, 7.941], [9.363, 7.123, 12.45], [4.869, 7.239, 5.825], [4.806, 2.096, 11.016], [10.0, 7.893, 5.711], [8.78, 8.806, 6.293], [2.327, 9.601, 11.276], [7.026, 10.352, 9.148], [8.895, 6.097, 11.325], [0.504, 3.336, 11.542], [5.789, 7.151, 12.097], [1.998, 3.799, 11.162], [5.224, 0.85, 7.165], [3.758, 9.966, 8.85], [0.59, 1.754, 11.254], [4.276, 5.124, 10.88], [0.204, 5.249, 5.356], [0.657, 6.54, 7.594], [2.971, 9.0, 9.918], [5.748, 2.313, 6.644], [8.941, 1.629, 12.838], [0.618, 7.951, 17.8], [6.283, 6.089, 19.914], [7.935, 2.507, 23.639], [8.388, 7.995, 18.815], [2.115, 9.45, 18.203], [0.346, 4.254, 19.369], [4.961, 7.645, 19.336], [0.034, 1.401, 15.039], [8.658, 0.312, 18.559], [2.685, 6.011, 23.632], [10.26, 7.539, 19.54], [10.376, 2.51, 23.582], [4.876, 1.109, 15.413], [7.937, 6.005, 23.634], [2.678, 9.51, 23.636], [10.33, 7.762, 21.625], [9.081, 7.759, 23.211], [9.377, 2.768, 19.065], [6.494, 9.506, 22.111], [7.901, 9.494, 16.267], [9.082, 0.756, 23.214], [1.096, 6.058, 20.048], [7.607, 4.253, 21.822], [0.088, 9.284, 15.438], [5.988, 9.381, 19.898], [3.828, 0.758, 23.212], [5.08, 0.757, 21.627], [7.61, 0.754, 21.825], [5.266, 4.223, 19.443], [5.081, 7.756, 21.625], [3.828, 7.76, 23.209], [3.831, 4.259, 23.213], [10.413, 0.966, 19.497], [3.081, 0.23, 19.26], [9.511, 6.417, 13.919], [1.245, 6.012, 22.105], [7.07, 9.511, 18.016], [9.268, 5.635, 19.247], [6.495, 6.006, 22.11], [7.608, 7.758, 21.823], [5.08, 4.257, 21.628], [10.332, 0.758, 21.626], [6.223, 7.397, 17.544], [10.377, 6.011, 23.579], [2.926, 5.021, 16.727], [6.442, 2.532, 20.02], [4.04, 2.761, 19.083], [2.358, 7.762, 21.817], [2.36, 0.761, 21.82], [0.704, 9.475, 19.928], [6.494, 2.504, 22.112], [7.658, 2.361, 18.113], [1.242, 9.511, 22.106], [1.169, 2.479, 20.022], [4.832, 1.007, 19.491], [10.372, 9.511, 23.581], [1.245, 2.51, 22.108], [2.683, 2.51, 23.637], [4.76, 3.145, 13.628], [2.645, 1.366, 14.115], [4.166, 6.202, 15.511], [2.679, 9.906, 16.219], [5.119, 9.506, 23.579], [9.082, 4.255, 23.209], [5.125, 2.506, 23.585], [5.127, 6.01, 23.585], [7.93, 9.507, 23.644], [2.359, 4.26, 21.822], [3.116, 7.934, 19.032], [7.789, 6.112, 18.063], [10.331, 4.256, 21.623], [9.46, 0.237, 16.442], [0.234, 7.509, 16.039], [1.527, 0.05, 14.775], [8.363, 1.9, 16.374], [0.62, 0.442, 17.709], [6.073, 0.879, 10.882], [4.445, 10.011, 15.934], [4.931, 9.47, 17.53], [0.336, 3.633, 13.134], [4.153, 5.476, 18.304], [7.056, 4.291, 11.669], [0.165, 10.163, 12.667], [9.722, 2.673, 14.097], [6.857, 4.269, 17.998], [3.374, 3.346, 15.824], [6.235, 0.948, 18.03], [1.735, 6.574, 15.556], [5.451, 3.488, 11.984], [3.075, 7.355, 14.434], [7.061, 6.025, 15.147], [5.714, 7.114, 15.704], [4.826, 8.6, 14.899]]}, "structure_after_r2SCAN": {"cell_angstrom": [10.5, 10.5, 29.0], "elements": "Si Si O O O O Si Si O Si Si Si O O Si O O O O O Si Si Si O Si Si O O Si Si O Si O O O O O Si Si O O O O O O O O O O O Si O Si O O O Si O O O Si O O O O O O O O Si Si O O O O O Hf Hf Hf O O O Hf O O O O O Hf O Hf O Hf O O O O Hf O O Hf O Hf Hf Hf O O Hf Hf O Hf O O O O O Hf O O O O O Hf Hf Hf O Hf O Hf O O O O O O Hf O O O O O Hf O Hf Ga Ga O O Ga Ge O O O O O Ge O O O O Ga Ga O Ga O", "tags": "111011101000100000101010100111110001000011100110010010100101111001100101112111111212122221212121122212221112112222121112212121122211112222221121111111111111111111111", "positions_angstrom": [[1.281, 9.107, 12.316], [8.248, 0.972, 9.356], [2.019, 5.79, 9.717], [2.651, 1.291, 7.352], [1.29, 4.66, 17.544], [8.821, 4.146, 14.768], [3.915, 2.378, 14.585], [8.625, 1.405, 6.242], [8.182, 8.319, 12.64], [2.862, 2.906, 7.282], [1.826, 6.92, 8.635], [10.411, 3.842, 6.193], [3.981, 7.829, 10.36], [6.499, 3.457, 7.516], [7.624, 4.631, 7.56], [4.256, 3.054, 6.361], [7.015, 5.874, 6.736], [8.949, 10.359, 5.82], [6.151, 9.886, 11.793], [7.37, 8.236, 5.694], [9.91, 0.89, 11.788], [3.783, 0.12, 7.389], [2.941, 4.516, 10.069], [3.461, 9.398, 6.358], [6.812, 8.417, 11.766], [7.291, 8.768, 8.9], [8.755, 1.414, 7.886], [0.335, 7.838, 11.961], [8.662, 5.75, 14.927], [8.329, 4.777, 10.68], [9.257, 0.243, 10.428], [4.313, 6.751, 11.535], [2.096, 7.242, 5.489], [6.136, 8.044, 8.01], [7.091, 1.838, 5.756], [3.217, 6.719, 12.677], [9.135, 4.276, 7.105], [0.604, 6.722, 5.976], [6.324, 7.329, 6.547], [3.176, 3.6, 8.741], [2.145, 8.998, 13.691], [9.281, 6.384, 16.349], [7.424, 2.026, 10.21], [7.843, 4.937, 9.124], [9.776, 2.42, 5.611], [7.348, 8.034, 10.281], [1.608, 8.391, 9.237], [1.421, 3.504, 6.776], [3.222, 7.095, 7.812], [9.747, 3.927, 10.682], [3.409, 7.758, 6.334], [8.639, 8.682, 7.941], [9.38, 7.229, 12.387], [4.869, 7.239, 5.825], [4.818, 2.183, 10.978], [10.0, 7.893, 5.711], [8.78, 8.806, 6.293], [2.326, 9.689, 11.218], [7.026, 10.352, 9.148], [8.909, 6.188, 11.278], [0.536, 3.405, 11.54], [5.765, 7.205, 12.126], [2.049, 3.826, 11.184], [5.224, 0.85, 7.165], [3.758, 9.966, 8.85], [0.574, 1.828, 11.216], [4.31, 5.163, 10.841], [0.204, 5.249, 5.356], [0.657, 6.54, 7.594], [2.965, 9.015, 9.905], [5.748, 2.313, 6.644], [8.937, 1.719, 12.827], [0.658, 8.107, 17.688], [6.35, 6.229, 19.777], [7.989, 2.658, 23.502], [8.432, 8.139, 18.707], [2.173, 9.594, 18.094], [0.393, 4.405, 19.237], [5.003, 7.789, 19.217], [0.119, 1.513, 14.961], [8.716, 0.46, 18.412], [2.739, 6.163, 23.496], [10.306, 7.683, 19.421], [10.431, 2.661, 23.445], [4.939, 1.214, 15.272], [7.991, 6.157, 23.497], [2.732, 9.662, 23.499], [10.384, 7.914, 21.488], [9.136, 7.91, 23.074], [9.434, 2.915, 18.903], [6.549, 9.658, 21.974], [7.953, 9.62, 16.147], [9.136, 0.907, 23.077], [1.149, 6.206, 19.912], [7.662, 4.405, 21.685], [0.152, 9.397, 15.338], [6.043, 9.533, 19.764], [3.883, 0.909, 23.075], [5.135, 0.908, 21.49], [7.664, 0.906, 21.689], [5.332, 4.353, 19.31], [5.135, 7.907, 21.488], [3.883, 7.911, 23.072], [3.885, 4.41, 23.076], [10.465, 1.125, 19.366], [3.159, 0.345, 19.159], [9.593, 6.542, 13.851], [1.299, 6.163, 21.969], [7.129, 9.65, 17.893], [9.319, 5.785, 19.129], [6.549, 6.157, 21.974], [7.663, 7.909, 21.687], [5.135, 4.408, 21.492], [10.386, 0.909, 21.489], [6.261, 7.535, 17.426], [10.432, 6.162, 23.442], [2.982, 5.128, 16.623], [6.523, 2.673, 19.876], [4.101, 2.892, 18.98], [2.413, 7.913, 21.68], [2.414, 0.912, 21.683], [0.771, 9.624, 19.802], [6.548, 2.655, 21.975], [7.718, 2.507, 17.943], [1.296, 9.663, 21.969], [1.214, 2.63, 19.886], [4.904, 1.14, 19.356], [10.427, 9.663, 23.444], [1.3, 2.661, 21.971], [2.738, 2.662, 23.5], [4.793, 3.277, 13.558], [2.698, 1.468, 14.006], [4.232, 6.284, 15.396], [2.735, 10.021, 16.107], [5.174, 9.658, 23.442], [9.136, 4.406, 23.072], [5.18, 2.658, 23.448], [5.182, 6.162, 23.448], [7.984, 9.658, 23.507], [2.414, 4.411, 21.685], [3.169, 8.055, 18.873], [7.823, 6.26, 17.979], [10.386, 4.407, 21.486], [9.529, 0.339, 16.332], [0.29, 7.624, 15.942], [1.584, 0.162, 14.667], [8.444, 2.025, 16.201], [0.685, 0.586, 17.593], [6.054, 0.934, 10.877], [4.496, 10.129, 15.806], [4.997, 9.62, 17.405], [0.345, 3.698, 13.122], [4.202, 5.604, 18.192], [7.119, 4.344, 11.665], [0.2, 10.274, 12.661], [9.707, 2.768, 14.094], [6.918, 4.408, 17.856], [3.424, 3.428, 15.759], [6.304, 1.095, 17.883], [1.797, 6.686, 15.494], [5.494, 3.578, 11.926], [3.115, 7.438, 14.35], [7.123, 6.185, 15.037], [5.756, 7.233, 15.602], [4.85, 8.698, 14.791]]}, "run_times": ["melt and quench of 2 cells with the learned potential PET-MAD, 64 runs (165 atoms): 2,608 to 5,691 s each on 4 vCPUs (AMD EPYC, Intel Xeon).", "r²SCAN relaxation, 128 runs (165 atoms): 103 to 816 s each on 16 vCPUs (AMD EPYC, Intel Xeon).", "HSE06 single point, 4 runs (165 atoms): 396 to 759 s each on 16 vCPUs (AMD EPYC)."]}